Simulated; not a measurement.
{"formula": "K2PuSnS4", "space_group": "P2/m", "property": "Mössbauer parameters", "of": {"nucleus": "119Sn"}, "method": {"name": "r²SCAN+rVV10", "program": "dft", "known_error": "In our tests its isomer shifts missed 27 measured ones by 0.12 mm/s on average, and its splittings were typically a quarter off, and too large for tin(II)."}, "notes": ["The parameters are for atoms at rest. Velocities are for the γ ray of 23.87 keV. The splitting has the sign of eQVzz, for the excited level's tabulated quadrupole moment Q of −132 mb (Stone, IAEA, INDC(NDS)-0833, 2021).", "The hyperfine field rests on the calculated magnetic order, leaves out its orbital and dipolar parts, and isn't given as a value. At Sb in Pd₂MnSb it was 15% too large (Phys. Rev. C 13, OSTI 7362589).", "The isomer shift is against CaSnO₃ or SnO₂, from the density at the nucleus by a straight line that is fitted to the measured shifts of 27 sites. How well it ranks similar crystals hasn't been tested.", "Spin–orbit coupling is left out, which can move the gradients at and beside Pu and Sn. In our tests it moved some heavy elements' by next to nothing, and Bi's in Bi₂Se₃ by over half.", "The gradients are those of the magnetic state, whose order, uneven filling of the orbitals or slight distortion can give a site a gradient or an asymmetry that the structure's symmetry forbids.", "Where the asymmetry is near 1, the signs and Vzz's axis say little.", "The remaining notes are on the crystal's structure and ground state.", "A partly filled 5f shell has several states in r²SCAN, and a calculation can end in one that is up to 0.1 eV per atom above the lowest, with another gap and another ranking of the magnetic orders.", "r²SCAN puts the filled 5f levels of plutonium too high and the empty ones too low, so the real gap may be much wider than r²SCAN's.", "r²SCAN+rVV10 can choose the wrong magnetic order, or give one to a crystal that really has none."], "caution": "The crystal's structure or ground state is in some doubt; see the notes after the results.", "values": {"sites": {"Sn": {"isomer_shift_mm_per_s": 3.56, "quadrupole_splitting_mm_per_s": -0.09, "Vzz_1e21_V_per_m2": 0.95, "asymmetry": 0.94, "Vzz_axis": "along a", "contact_hyperfine_field_T": null}}}, "structure": {"cell": {"a": 7.19, "b": 4.1, "c": 7.513, "beta": 107.93}, "sites": [["K", "1a", 0, 0, 0], ["K", "1e", 0.5, 0.5, 0], ["Pu", "1f", 0, 0.5, 0.5], ["Sn", "1g", 0.5, 0, 0.5], ["S", "2m", 0.2263, 0, 0.703], ["S", "2n", 0.2506, 0.5, 0.2968]], "relaxed_in": "r²SCAN+rVV10", "starting_structure": "a calculated one from the Alexandria database"}, "ground_state": {"method": "r²SCAN+rVV10", "program": "dft", "energy_above_hull_meV_per_atom": 39, "magnetic_order": "antiferromagnetic"}, "notes_on_the_results": {"notes": ["At Sn the calculation gives a contact hyperfine field of zero.", "By Löwdin's projections, Sn's valence shell holds 1.80 s and 1.64 p electrons, of which the p orbital along the axis of Vzz holds 0.53 electrons, and the two across it 0.56 each on average. These counts move charge from anions to cations, so they compare only between sites with like neighbours, and to about 0.03 electron. In our tests an imbalance of under 0.2 electron followed the gradient poorly. In a few test crystals an s electron was worth about +3.6 mm/s of shift, and a p electron −0.4.", "The remaining notes are on the crystal's structure and ground state.", "The ground state's moments on plutonium are the spins alone, without the orbital moments that spin–orbit coupling brings. The real moments on plutonium, and their order, may be quite different, or they may vanish."]}, "run_times": {"this_property": ["r²SCAN+rVV10 single point with electric field gradients (16 atoms, 120 k-points, spin-polarised): 38 s on 16 vCPUs (AMD EPYC).", "r²SCAN+rVV10 single point (16 atoms, 120 k-points, spin-polarised): 1.7 min on 16 vCPUs (Intel Xeon).", "Together these used 37 vCPU-minutes."]}}